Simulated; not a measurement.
{"material": "amorphous Si₀.₆Zr₀.₄O₁.₂₂N₀.₅₂ on 4H-SiC", "family": "amorphous insulators on GaN and silicon carbide", "design": {"channel": "4H-SiC", "host": "Si", "guest": "Zr", "share": 0.4, "nitrogen": 0.3}, "what": "one cell of amorphous Si₀.₆Zr₀.₄O₁.₂₂N₀.₅₂", "formula": "Zr17N22O51Si25", "method": "Quenched from the melt with the learned potential PET-MAD, which also gave the vibrations, and relaxed with its cell in r²SCAN (our DFT code). The gap with vibrations is from one snapshot, so its difference from the gap at rest is noisy. A gap is at Γ. It passes over one filled level for every 20 anions, and up to as many empty ones that are spread over fewer than ten atoms. The optical permittivity is from r²SCAN in VASP.", "check_against_measurements": {"summary": "Barriers for holes were compared with 18 photoemission values from three groups, mostly of simple oxides on GaN. A change of insulator within one group's values was 0.63 eV off, against 1.03 eV for predicting no change, but among the metal oxides alone it was hardly better than predicting no change. Barriers for electrons failed the same check (1.6 eV off, no better than no change), and oxynitrides, the interface's own dipole and the other properties are unchecked.", "properties": {"barrier for holes": {"bar": "missed, with an error in a change of 0.63 eV, where 0.5 was allowed and predicting no change gives 1.03", "least_change_taken_as_resolved": "0.65 eV"}}, "failed": {"barrier for electrons": "an error in a change of 1.63 eV, against a bar of 0.50 and 1.60 for predicting no change"}}, "caveats": ["The hybrid's gaps of these glasses can miss those of real films by about 2 eV either way. Silica's is 9.9 eV against a measured 8.9 (Afanas'ev and Stesmans, 2000), and MgO's barriers on GaN are 2.3 eV for holes and 0.1 for electrons, against a measured 1.2 and 2.8 (Supardan and colleagues, 2019)."], "caution": "Some of these results are doubtful; see the notes after them.", "quench_ps": 13.8, "partly_crystallised": false, "density_g_cm3": 3.604, "optical_permittivity_zz": 3.601, "gap_ev": {"r2scan": 3.785, "hse06": 4.773, "dielectric_dependent_pbe0": 5.784, "dielectric_dependent_pbe0_with_vibrations": 5.52}, "cations": {"Si": {"anions_around": 4.0, "median_bond_angstrom": 1.671}, "Zr": {"anions_around": 6.118, "median_bond_angstrom": 2.165}}, "largest_force_left_ev_angstrom": 0.044, "structure_from_learned_potential": {"lattice_angstrom": [[11.608, 0.0, 0.0], [0.0, 11.608, 0.0], [0.0, 0.0, 11.608]], "sites_fractional": [["N", 0.109, 0.0085, 0.7124], ["Si", 0.5961, 0.861, 0.4828], ["N", 0.6981, 0.244, 0.2886], ["N", 0.9505, 0.4624, 0.5939], ["Si", 0.1936, 0.3765, 0.4505], ["O", 0.8356, 0.0494, 0.7012], ["Zr", 0.1272, 0.8585, 0.5906], ["Zr", 0.7991, 0.6886, 0.8463], ["Zr", 0.5366, 0.5899, 0.6163], ["O", 0.2276, 0.9762, 0.5193], ["O", 0.248, 0.7163, 0.4149], ["Si", 0.5572, 0.7927, 0.7582], ["O", 0.9452, 0.8919, 0.5625], ["Zr", 0.5965, 0.0829, 0.2595], ["O", 0.9597, 0.9942, 0.8802], ["O", 0.0459, 0.7177, 0.4966], ["Si", 0.1325, 0.6349, 0.4187], ["Zr", 0.3778, 0.0029, 0.4103], ["N", 0.5825, 0.3259, 0.4957], ["Zr", 0.5495, 0.8004, 0.2522], ["N", 0.3986, 0.1198, 0.5402], ["N", 0.6809, 0.3714, 0.8925], ["O", 0.2151, 0.5647, 0.0837], ["O", 0.2469, 0.2934, 0.5562], ["O", 0.4536, 0.956, 0.2146], ["Zr", 0.9951, 0.1491, 0.7579], ["O", 0.2079, 0.8705, 0.1441], ["N", 0.059, 0.3237, 0.4123], ["Zr", 0.7795, 0.9642, 0.8633], ["N", 0.6242, 0.6672, 0.7908], ["O", 0.7393, 0.8983, 0.5316], ["Zr", 0.9671, 0.1196, 0.0712], ["N", 0.5184, 0.4326, 0.7136], ["O", 0.2982, 0.3617, 0.3604], ["O", 0.4577, 0.1601, 0.3223], ["O", 0.4435, 0.5983, 0.4743], ["O", 0.257, 0.0548, 0.2914], ["Si", 0.7386, 0.5917, 0.1158], ["Zr", 0.8242, 0.8395, 0.1445], ["N", 0.2223, 0.6391, 0.8661], ["O", 0.6665, 0.2501, 0.6944], ["Si", 0.012, 0.495, 0.7192], ["Si", 0.7735, 0.3382, 0.1983], ["N", 0.3371, 0.1786, 0.0316], ["Si", 0.0798, 0.9348, 0.8331], ["Si", 0.1522, 0.3635, 0.8052], ["Zr", 0.4122, 0.2685, 0.4522], ["O", 0.8588, 0.6557, 0.151], ["O", 0.9405, 0.4719, 0.0318], ["O", 0.7963, 0.0336, 0.0455], ["N", 0.4193, 0.8079, 0.8172], ["Si", 0.2737, 0.529, 0.9644], ["O", 0.1227, 0.1691, 0.0264], ["O", 0.4027, 0.6139, 0.72], ["Si", 0.8193, 0.4924, 0.532], ["Si", 0.9598, 0.3298, 0.5197], ["O", 0.3621, 0.0328, 0.762], ["O", 0.1594, 0.9295, 0.9474], ["O", 0.9819, 0.2247, 0.6076], ["O", 0.6627, 0.7689, 0.3935], ["Si", 0.4403, 0.9506, 0.838], ["Si", 0.1002, 0.8537, 0.0583], ["O", 0.8915, 0.3809, 0.258], ["Si", 0.7156, 0.1511, 0.0328], ["Si", 0.4698, 0.1455, 0.9888], ["N", 0.8018, 0.8339, 0.7444], ["N", 0.0473, 0.7256, 0.0124], ["N", 0.1788, 0.2189, 0.8022], ["O", 0.4138, 0.5238, 0.9595], ["O", 0.5032, 0.2108, 0.8676], ["O", 0.7865, 0.818, 0.9656], ["Zr", 0.8586, 0.3693, 0.9367], ["O", 0.71, 0.4627, 0.1689], ["Si", 0.3865, 0.7007, 0.398], ["Si", 0.6989, 0.2983, 0.4201], ["N", 0.5819, 0.1478, 0.0851], ["O", 0.5876, 0.9294, 0.8036], ["O", 0.4233, 0.6847, 0.2632], ["O", 0.9998, 0.374, 0.8048], ["O", 0.6841, 0.9257, 0.2064], ["Si", 0.316, 0.7074, 0.7712], ["N", 0.7016, 0.4963, 0.6135], ["Si", 0.8305, 0.9256, 0.6353], ["Si", 0.6331, 0.2511, 0.8301], ["O", 0.928, 0.2054, 0.9097], ["Si", 0.079, 0.6855, 0.8747], ["N", 0.2212, 0.3887, 0.9306], ["Si", 0.226, 0.2365, 0.9572], ["O", 0.4516, 0.0014, 0.9678], ["O", 0.1, 0.3959, 0.1929], ["N", 0.9689, 0.6046, 0.8052], ["O", 0.5659, 0.7942, 0.6147], ["Zr", 0.2616, 0.1155, 0.6466], ["O", 0.6503, 0.6964, 0.1519], ["O", 0.9962, 0.1857, 0.2247], ["Zr", 0.8612, 0.7707, 0.4433], ["O", 0.1728, 0.514, 0.476], ["O", 0.706, 0.139, 0.8877], ["O", 0.9888, 0.9344, 0.1054], ["N", 0.8057, 0.2569, 0.0793], ["Zr", 0.0537, 0.558, 0.139], ["O", 0.7273, 0.5767, 0.9746], ["N", 0.4522, 0.8312, 0.4276], ["Si", 0.6226, 0.3717, 0.6336], ["O", 0.8291, 0.6029, 0.4491], ["O", 0.2455, 0.7678, 0.6672], ["Si", 0.0179, 0.3176, 0.2695], ["O", 0.8955, 0.8374, 0.3006], ["O", 0.5837, 0.9926, 0.4193], ["N", 0.8202, 0.3506, 0.4734], ["Zr", 0.3014, 0.0159, 0.1416], ["O", 0.1523, 0.4667, 0.71], ["O", 0.0691, 0.6219, 0.2974], ["Zr", 0.5601, 0.5087, 0.8706], ["O", 0.0633, 0.8027, 0.7891]]}, "structure_after_r2scan": {"lattice_angstrom": [[11.524, -0.016, -0.23], [-0.016, 11.258, 0.235], [-0.23, 0.235, 12.003]], "sites_fractional": [["N", 0.1101, 0.0127, 0.7107], ["Si", 0.594, 0.8652, 0.4823], ["N", 0.6942, 0.2475, 0.289], ["N", 0.9498, 0.4649, 0.5929], ["Si", 0.1911, 0.3847, 0.455], ["O", 0.8343, 0.0519, 0.7007], ["Zr", 0.124, 0.8553, 0.5971], ["Zr", 0.8007, 0.6846, 0.8552], ["Zr", 0.5355, 0.5863, 0.6212], ["O", 0.2227, 0.9748, 0.5234], ["O", 0.2494, 0.7191, 0.3977], ["Si", 0.561, 0.7947, 0.7506], ["O", 0.9403, 0.8894, 0.5705], ["Zr", 0.584, 0.0915, 0.2574], ["O", 0.9638, 0.9882, 0.872], ["O", 0.0485, 0.7335, 0.4805], ["Si", 0.1291, 0.6448, 0.4088], ["Zr", 0.3674, 0.0029, 0.4092], ["N", 0.5882, 0.3139, 0.4959], ["Zr", 0.5462, 0.8056, 0.257], ["N", 0.3929, 0.1193, 0.5334], ["N", 0.6921, 0.3815, 0.8846], ["O", 0.219, 0.5625, 0.0853], ["O", 0.2477, 0.2989, 0.5598], ["O", 0.4425, 0.9623, 0.2153], ["Zr", 0.995, 0.1527, 0.7629], ["O", 0.2075, 0.8641, 0.1385], ["N", 0.0578, 0.3251, 0.4154], ["Zr", 0.7832, 0.9657, 0.8623], ["N", 0.6274, 0.6633, 0.7848], ["O", 0.7352, 0.9042, 0.5359], ["Zr", 0.9718, 0.1149, 0.0835], ["N", 0.5275, 0.4203, 0.71], ["O", 0.2923, 0.3774, 0.3672], ["O", 0.4449, 0.1693, 0.3212], ["O", 0.4348, 0.5899, 0.4838], ["O", 0.2423, 0.0527, 0.2932], ["Si", 0.733, 0.598, 0.115], ["Zr", 0.8111, 0.8452, 0.1444], ["N", 0.2268, 0.6349, 0.869], ["O", 0.6779, 0.2453, 0.6999], ["Si", 0.0086, 0.4929, 0.7178], ["Si", 0.7729, 0.3373, 0.1974], ["N", 0.3461, 0.171, 0.0292], ["Si", 0.0848, 0.9328, 0.8281], ["Si", 0.1506, 0.3609, 0.8152], ["Zr", 0.4122, 0.2738, 0.4484], ["O", 0.8592, 0.6585, 0.1429], ["O", 0.9388, 0.478, 0.0278], ["O", 0.7996, 0.0266, 0.0481], ["N", 0.4228, 0.8072, 0.8066], ["Si", 0.2756, 0.5252, 0.9722], ["O", 0.1377, 0.149, 0.0461], ["O", 0.411, 0.5973, 0.7404], ["Si", 0.8175, 0.4969, 0.5272], ["Si", 0.9618, 0.3318, 0.5198], ["O", 0.3687, 0.0432, 0.7556], ["O", 0.1642, 0.9244, 0.9419], ["O", 0.9889, 0.2247, 0.61], ["O", 0.6631, 0.776, 0.3974], ["Si", 0.4477, 0.953, 0.8295], ["Si", 0.1011, 0.8483, 0.049], ["O", 0.8919, 0.3801, 0.2579], ["Si", 0.7179, 0.1479, 0.0352], ["Si", 0.4761, 0.1414, 0.9841], ["N", 0.8031, 0.831, 0.75], ["N", 0.0471, 0.7195, 0.0001], ["N", 0.1761, 0.2127, 0.8168], ["O", 0.4164, 0.5156, 0.9674], ["O", 0.5069, 0.2205, 0.8696], ["O", 0.7847, 0.8181, 0.9646], ["Zr", 0.8647, 0.364, 0.9391], ["O", 0.7064, 0.4649, 0.1682], ["Si", 0.3876, 0.695, 0.3974], ["Si", 0.6996, 0.2973, 0.4168], ["N", 0.5852, 0.1491, 0.0836], ["O", 0.5924, 0.9331, 0.7928], ["O", 0.4326, 0.6742, 0.2723], ["O", 0.9948, 0.3645, 0.8016], ["O", 0.6748, 0.9373, 0.2097], ["Si", 0.3195, 0.6978, 0.7718], ["N", 0.6987, 0.4974, 0.6012], ["Si", 0.8277, 0.9247, 0.6404], ["Si", 0.6354, 0.2592, 0.827], ["O", 0.9409, 0.1983, 0.9247], ["Si", 0.0817, 0.6789, 0.871], ["N", 0.2153, 0.3846, 0.9404], ["Si", 0.227, 0.2273, 0.9634], ["O", 0.4683, 0.9977, 0.9545], ["O", 0.1, 0.3919, 0.1961], ["N", 0.9682, 0.599, 0.8041], ["O", 0.5626, 0.7964, 0.6118], ["Zr", 0.2602, 0.1191, 0.6398], ["O", 0.6564, 0.7107, 0.1587], ["O", 0.9988, 0.1791, 0.2327], ["Zr", 0.8567, 0.785, 0.44], ["O", 0.1641, 0.523, 0.48], ["O", 0.7095, 0.1434, 0.8941], ["O", 0.9916, 0.9263, 0.098], ["N", 0.8086, 0.2546, 0.085], ["Zr", 0.0558, 0.5592, 0.1368], ["O", 0.703, 0.5888, 0.9813], ["N", 0.4519, 0.8294, 0.4246], ["Si", 0.6286, 0.364, 0.6279], ["O", 0.8312, 0.6118, 0.4454], ["O", 0.2467, 0.7491, 0.6619], ["Si", 0.0187, 0.3147, 0.2752], ["O", 0.8857, 0.8497, 0.2961], ["O", 0.5775, 0.0, 0.4164], ["N", 0.8211, 0.3534, 0.4703], ["Zr", 0.284, 0.0237, 0.1461], ["O", 0.1505, 0.4649, 0.7176], ["O", 0.0665, 0.6242, 0.2899], ["Zr", 0.553, 0.5106, 0.8686], ["O", 0.0719, 0.7993, 0.7822]]}, "notes_on_the_results": {"known_limit": "Against 12 measured cases on GaN and SiC, ten of this method's conduction edges were within about 0.8 eV, as often high as low. MgO's was about 3 eV too low, and that of an oxide of Al and Ti 1.5 eV too high. So a change in the barrier for electrons between insulators was no better than predicting none. "}, "run_times": ["r²SCAN and HSE06 on the channel's crystal in our DFT code (8 atoms): 8 s on 16 vCPUs (Intel Xeon).", "melt, quench and vibrations of the glass with PET-MAD, 6 runs (115 atoms): 2,678 to 3,221 s each on 4 vCPUs (AMD EPYC).", "r²SCAN relaxation of the glass in our DFT code, 6 runs (115 atoms): 115 to 345 s each on 16 vCPUs (AMD EPYC).", "levels of the glass in our DFT code, once with HSE06 and twice with dielectric-dependent PBE0, 6 runs (115 atoms): 220 to 554 s each on 16 vCPUs (AMD EPYC, Intel Xeon).", "melt and quench of the insulator on the channel with PET-MAD, 10 runs (288 atoms): 676 to 1,697 s each on 16 vCPUs (AMD EPYC, Intel Xeon).", "r²SCAN relaxation of the stack in our DFT code, 10 runs (384 atoms): 185 to 578 s each on 16 vCPUs (AMD EPYC, Intel Xeon)."]}